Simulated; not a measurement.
{"formula": "Ba2AlSbO6", "space_group": "Fm-3m", "property": "band gap's change with temperature", "method": {"name": "the non-adiabatic theory of Allen, Heine and Cardona, with r²SCAN's electrons and harmonic phonons from displaced atoms in a supercell, and a learned potential's thermal expansion", "program": "VASP 6.6.1, with our DFT code for the Born charges, the electronic permittivity and the expansion's effect on the gap; UPET 0.3.1 for the learned potentials; phonopy 4.13.0 to test the phonons; and our own scripts for the force constants, the longest polar waves, Fröhlich's estimate and the expansion", "known_error": "In our tests on tetrahedral group IV, III–V and II–VI semiconductors, 12 slopes near 300 K were typically 12% off measurement, mostly too gentle, and 15 zero-point shifts 40% off (most against the values in Miglio et al., arXiv:2011.12765), mostly too large in size, but other crystals may err far more: in LiH the method missed nearly all of the gap's measured fall from 0 to 300 K."}, "notes": ["Each shift, and each change of the cell, is from the static crystal, whose atoms are at rest. A band edge's shift is positive upward in energy. The edges' wave vectors are the ground state's, and a real or warm crystal may order its valleys otherwise. Excitons, spin–orbit coupling and the phonons' anharmonicity are left out.", "The thermal expansion is by the quasi-harmonic approximation to first order, in the learned potential PET-OMAD, on a structure that the potential relaxed and DFT didn't. Its strains are put on the cell that is given, and DFT gives their effect on the gap.", "Such potentials' expansions are typically 10 to 20% off measurement, and sometimes far more.", "The phonons were calculated in one supercell, of 80 atoms and with one wave vector for its electrons, and interpolated to a mesh of 16×16×16, with a correction for longer polar waves.", "A broadening of the levels by 20 meV leaves the polar phonons' part of the slope unsure by about 20%, and usually too steep.", "With Sb, spin–orbit coupling can change an edge and its shift.", "Fröhlich's binding, αħω, is what the field of the polar phonons alone would give a carrier at its band edge, and is only for comparison. Its mass is the square of the mean of √m over directions and over the edge's bands, a polar phonon's energy from the edge.", "The gap at 300 K is the ground state's gap without spin–orbit coupling plus the shift, so it has that gap's error.", "The remaining notes are on the crystal's structure and ground state.", "The gap in r²SCAN is typically 20 to 30% too narrow, by our tests."], "values": {"slope_at_300_K_meV_per_K": -0.75, "zero_point_shift_meV": -463, "shift_at_300_K_meV": -577, "change_from_0_to_300_K_meV": -114, "band_gap_at_300_K_in_r²SCAN_eV": 1.73, "by_vibrations_at_a_fixed_lattice": {"slope_at_300_K_meV_per_K": -0.38, "zero_point_shift_meV": -363, "shift_at_300_K_meV": -412}, "by_thermal_expansion": {"slope_at_300_K_meV_per_K": -0.37, "zero_point_shift_meV": -100, "shift_at_300_K_meV": -166}, "valence_edge_at_a_fixed_lattice": {"at": "Γ", "slope_at_300_K_meV_per_K": 0.26, "zero_point_shift_meV": 237, "shift_at_300_K_meV": 274}, "conduction_edge_at_a_fixed_lattice": {"at": "Γ", "slope_at_300_K_meV_per_K": -0.12, "zero_point_shift_meV": -126, "shift_at_300_K_meV": -138}, "frohlich_coupling": {"hole": 3.2, "electron": 1.3}, "frohlich_binding_meV": {"hole": 235, "electron": 95}, "frohlich_mass_m_e": {"hole": 1.7, "electron": 0.28}, "mean_electronic_permittivity": 4.1, "mean_static_permittivity": 16.0, "mean_polar_phonon_meV": 72, "mean_phonon_meV": 41, "rms_displacement_along_one_axis_pm": {"O": {"0 K": 5.4, "300 K": 7.2}, "Al": {"0 K": 4.6, "300 K": 6.5}, "Sb": {"0 K": 2.7, "300 K": 4.7}, "Ba": {"0 K": 3.2, "300 K": 6.3}}, "volume_change_in_a_learned_potential_percent": {"0 K": 0.89, "300 K": 1.48}}, "structure": {"cell": {"a": 7.971}, "sites": [["Ba", "8c", 0.25, 0.25, 0.25], ["Al", "4a", 0, 0, 0], ["Sb", "4b", 0.5, 0.5, 0.5], ["O", "24e", 0.2477, 0, 0]], "relaxed_in": "r²SCAN", "starting_structure": "a calculated one from the Alexandria database"}, "ground_state": {"method": "r²SCAN", "program": "our DFT code", "energy_above_hull_meV_per_atom": 14, "band_gap_eV": 2.3, "band_gap_with_spin_orbit_eV": 2.3, "magnetic_order": "none"}, "notes_on_the_results": {"notes": ["A second learned potential, PET-MAD, gives its own expansion, likewise of a structure that it relaxed, which moves the gap by −97 meV at 0 K and −154 meV at 300 K, with a slope of −0.334 meV/K.", "Halving that mesh moves the shifts at 0 and 300 K by 24 and 20 meV, and the slope by 0.03 meV/K.", "In VASP's runs for the vibrations, the gap between the wave vectors of the ground state's edges is 2.22 eV before any shift.", "The remaining notes are on the crystal's structure and ground state.", "Another structure of this formula, one from our own calculations in space group R-3m, lies 9 meV per atom below the crystal."]}, "run_times": {"this_property": ["Our DFT code, r²SCAN single point, 8 runs (10 atoms): from 4 s to 11 s (both of those: 7×7×7 k-mesh) on 4 vCPUs, summing to 63 s.", "Our DFT code, r²SCAN DFPT permittivity and Born charges with their ground state (10 atoms, 5×5×5 k-mesh, further k-points of its own for the field's response): 24 s on 4 vCPUs (AMD EPYC).", "The learned potential PET-OMAD, relaxation, and quasi-harmonic phonons in supercells (10-atom unit cell): 45 s on 4 vCPUs (AMD EPYC).", "Our DFT code, r²SCAN single point with band energies, 7 runs (10 atoms, 4×4×4 k-mesh, bands at 22 k-points): 7 to 11 s each on 4 vCPUs (Intel Xeon), summing to 67 s.", "The learned potential PET-MAD, relaxation, and quasi-harmonic phonons in supercells (10-atom unit cell): 79 s on 4 vCPUs (AMD EPYC)."]}}